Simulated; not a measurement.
{"formula": "Cd2ZnTe2Se", "space_group": "Cmc2_1", "property": "point defect", "of": {"defect": "Al on Zn's site"}, "method": {"name": "r²SCAN+rVV10 supercell at one k-point, searched from several starting structures in PBEsol, corrected for its size, and set against HSE06's band edges", "program": "VASP 6.6.1, with our DFT code for the band edges and the permittivity, and pydefect 0.10.1 for the correction", "known_error": "Twenty donors' levels were 0.15 eV from measured ones on average, but the seven deeper than 0.1 eV were 0.4 off and the worst 1.4; formation energies were 0.5 eV off for Schottky and Frenkel pairs, nearly all in halides, and a like calculation of neutral oxygen vacancies was 0.8 eV off."}, "notes": ["Charges from +1 to −1 were calculated, in a supercell of 48 atoms whose images lie 10.4 Å apart. There, at one mean-value k-point, away from Γ, VASP relaxed eleven defect structures with PBEsol, and then, with r²SCAN+rVV10, the best at each charge that the defect held. A relaxation stops, often at its first step in the second functional, once it is predicted to gain under 4 meV more in the first or 8 meV in the second, and that gain is counted. One that runs out of steps may have up to 50 meV left. The size correction (after Kumagai and Oba) uses a static permittivity of 10.0 to 10.5 by axis.", "Only the nearest neighbours are listed, so longer bonds may be left out.", "The remaining notes are on the crystal's structure and ground state.", "The gap in r²SCAN+rVV10 is typically 20 to 30% too narrow, by our tests.", "With spin–orbit coupling a gap in r²SCAN+rVV10 is usually too narrow, so it needn't be nearer the real one than the gap without."], "caution": "Some of these results are doubtful; see the notes after them.", "structure": {"cell": {"a": 13.283, "b": 7.594, "c": 7.158}, "sites": [["Cd", "8b", 0.1564, 0.1779, 0], ["Zn", "4a", 0, 0.3558, 0.4768], ["Te", "8b", 0.1562, 0.1794, 0.6063], ["Se", "4a", 0, 0.3562, 0.1321]], "relaxed_in": "r²SCAN+rVV10", "starting_structure": "a calculated one from the Alexandria database"}, "values": {"host_band_gap_eV": 1.75, "stable_charges": [1, 0], "transition_levels": [{"charges": "+1/0", "above_valence_band_eV": 1.73, "below_conduction_band_eV": 0.02, "kind": "shallow donor"}], "formation_energy_with_fermi_level_at_valence_band_top_eV": {"+1": -0.99, "0": 0.75}, "formation_energy_with_fermi_level_in_mid_gap_eV": -0.11, "growth_for_these_energies": {"favours_the_defect": "most", "chemical_potentials_from_elements_at_0_K_eV": {"Al": -0.15, "Zn": -0.04}, "in_equilibrium_with": ["the phases into which the crystal would decompose, in its place", "elemental Cd", "solid CdTe from the Materials Project", "solid ZnSe from the Materials Project", "solid ZnTe from the Materials Project", "solid ZnAl₂Se₄ from the Materials Project"]}}, "ground_state": {"method": "r²SCAN+rVV10", "program": "our DFT code", "energy_above_hull_meV_per_atom": 30, "magnetic_order": "none"}, "notes_on_the_results": {"notes": ["Aligned by the mean electrostatic potential, HSE06's valence-band top lies 0.24 eV below r²SCAN+rVV10's, and its conduction-band bottom 0.20 eV above r²SCAN+rVV10's, whose gap is 1.31 eV with the supercell's settings. These values leave out spin–orbit coupling, which narrows the ground state's gap by 0.20 eV. Unless it is said below, a deep level stays put while those edges move, so its depth changes by that edge's shift.", "The level (+1/0) is shallow: no deeper state of its electron was found by a search that began in PBEsol, and a hydrogen-like model with a calculated band mass of 0.12 free-electron masses binds it by roughly 0.015 eV.", "At a charge of +1, it has 2 Se at 2.43 Å and 2 Te at 2.64 Å, where Zn had 2 Se at 2.46 Å and 2 Te at 2.64 Å.", "These energies put the crystal 30 meV per atom above its competing phases of other formulas, which is within the functional's error, so it is taken as level with them, which narrows the chemical potentials' range or fixes them.", "At a charge of −1 the extra electrons spread widely from each of the search's usual starting structures that settled in PBEsol, whose conduction band lies too low. So four distorted starting structures were relaxed again at a k-point where that band lies 0.57 eV higher. The lowest structure that kept those electrons localised was relaxed in r²SCAN+rVV10 at the usual k-point, and kept them there too.", "With the Fermi level at the valence-band top, the formation energy is 3.39 eV at a charge of −1. By these runs that charge is never stable, and in a larger cell the defect may not keep it.", "With the Fermi level less than 0.99 eV above the valence-band top its energy is below zero, so it would form until it had pushed the Fermi level back."]}, "run_times": {"this_property": ["Our DFT code, r²SCAN single point, 2 runs (12 atoms): 11 s (36 k-points) and 20 s (120 k-points) on 4 vCPUs (AMD EPYC 9R45).", "Our DFT code, r²SCAN single point with band energies, 3 runs (12 atoms): from 31 s (64 k-points, bands at 4 k-points) to 43 s (36 k-points, bands at 51 k-points) on 4 vCPUs (Intel Xeon), summing to 1.9 min.", "Our DFT code, HSE06 single point (12 atoms, 48 k-points): 3.2 min on 16 vCPUs (AMD EPYC).", "Our DFT code, r²SCAN DFPT Γ-point phonons, permittivity and Born charges with their ground state (12 atoms, 72 k-points, 6×6×6 k-mesh for the density and further k-points of its own for the field's response): 3.8 min on 16 vCPUs (Intel Xeon).", "pydefect, finite-size charge corrections, 11 runs: 2 to 4 s each on 4 vCPUs, summing to 28 s.", "Its runs, timed or not, include those on the perfect crystal, and any on an element, but not those behind its hull of competing phases."]}}